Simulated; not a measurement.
{"property": "segregation of a dopant, solute or vacancy to a planar fault", "host": "Hf", "host_structure": "hcp", "fault": "I2 stacking fault on (0 0 0 1)", "guest": "Pb on a site of Hf", "series": ["Guests on sites of Hf at the I2 stacking fault on (0 0 0 1) in hcp Hf"], "definition": "A segregation energy is that of the cell with the guest at a site, less that with it at the reference, 11.4 Å from the fault's middle. A negative one means that the fault binds the guest.", "method": "r²SCAN, with plane waves and PAW, in a fixed periodic cell of 120 sites, in which the faults lie 25 Å apart and the guest 11.1 Å from its images. The learned potential PET-MAD, which knows no charge, relaxed 12 starts, with the guest or its neighbours pushed off each site. r²SCAN relaxed every atom, from each ideal site, keeping each start's symmetry. The plane waves faded out smoothly about a cutoff of 330 eV, with Gaussian smearing of 0.2 eV, and energies are taken to zero width. It was relaxed on 3×3×1 k-points, and its energy is on 6×6×2. The DFT code's search for lower electronic states ran on each final structure, on the coarser mesh, and included magnetic ones. PBEsol and RPBE repeated the main sites as single points on r²SCAN's structures, at 300 and 300 eV. The structures were scaled by 0.989 for PBEsol and 1.012 for RPBE, which brings the pure host to that functional's own volume. There is no spin–orbit coupling, and no vibration or temperature. Neighbours are listed out to 3.81 Å, or to 1.22 times the nearest one's distance if that is more.", "known_errors": "No segregation energy has been checked directly. The changes that they imply in an intrinsic fault's energy missed their check against four measured alloys of Cu and Ag, with 5 to 10% of solute: all fell, as measured, but the median error was 75% (8 mJ/m²), and the three of Cu fell too far. Wider or longer cells, or denser k-meshes, moved the energies of ten substitutional solutes in nonmagnetic elemental metals by 0.005 eV (5%) on average, and at most by 0.02. Larger cells weren't tried in compounds. A search with three times the starts and no symmetry changed one of 13 cases drawn at random, none of them an interstitial, by over 0.01 eV. That was Ni in TiN, by 0.06, which can leave its site in several directions. A metal's expansion is an estimate, corrected by the finer mesh's stress and a guessed stiffness, and can differ by 0.05 Å from its relaxed structure's.", "segregation_energy_on_the_site_nearest_the_fault's_middle_eV": {"r2SCAN": -0.557, "PBEsol": -0.523, "RPBE": -0.508}, "agreement": "The methods agree on the sign. They span 0.049, or 9% of their mean size.", "sites": [{"height_ang": -1.28, "segregation_energy_eV": {"r2SCAN": -0.557, "PBEsol": -0.523, "RPBE": -0.508}, "r2SCAN": {"without_the_guest": {"stacking": "cubic", "neighbours_ang": "3 Hf at 3.144, 3 Hf at 3.160, 6 Hf at 3.199"}, "neighbours_ang": "3 Hf at 3.173, 3 Hf at 3.199, 6 Hf at 3.222", "move_off_the_site_ang": 0.04, "segregation_on_the_coarser_mesh_eV": -0.539}}, {"height_ang": -3.83, "segregation_energy_eV": {"r2SCAN": -0.361, "PBEsol": -0.303, "RPBE": -0.306}, "r2SCAN": {"without_the_guest": {"stacking": "hexagonal", "neighbours_ang": "3 Hf at 3.137, 3 Hf at 3.144, 6 Hf at 3.199"}, "neighbours_ang": "3 Hf at 3.151, 3 Hf at 3.185, 6 Hf at 3.217", "move_off_the_site_ang": 0.04, "segregation_on_the_coarser_mesh_eV": -0.346}}, {"height_ang": -8.88, "segregation_energy_eV": {"r2SCAN": 0.022}, "r2SCAN": {"without_the_guest": {"stacking": "hexagonal", "neighbours_ang": "3 Hf at 3.123, 3 Hf at 3.130, 6 Hf at 3.199"}, "neighbours_ang": "3 Hf at 3.154, 3 Hf at 3.158, 6 Hf at 3.199", "move_off_the_site_ang": 0.0, "segregation_on_the_coarser_mesh_eV": 0.016}}, {"height_ang": -11.41, "role": "the reference", "stands_at_eV": 0.0, "r2SCAN": {"without_the_guest": {"stacking": "hexagonal", "neighbours_ang": "3 Hf at 3.125, 3 Hf at 3.130, 6 Hf at 3.199"}, "neighbours_ang": "6 Hf at 3.156, 6 Hf at 3.197", "move_off_the_site_ang": 0.01}}], "change_in_the_fault's_energy_for_each_percent_of_those_sites_mJ_per_m2": {"about": "It's an estimate for dilute guests spread at random, with no segregation. One part sums the energies on the 4 atomic planes of Hf nearest the fault, and is uncertain by about 1.6, from the reference alone. The other is from the fault's own stress, as each per cent changes the lattice by +0.009%, taken as alike along all axes.", "r2SCAN": -33.1, "its_parts": {"from_the_sites": -33.2, "from_the_lattice": 0.1}}, "relaxation_volume_at_the_reference_from_the_cell's_pressure_r2SCAN_ang3": 0.6, "clean_fault_r2SCAN": {"energy_mJ_per_m2": 346, "expansion_along_the_normal_ang": 0.1, "volume_for_each_site_ang3": 22.45}, "perfect_crystal_r2SCAN": {"space_group": "P6_3/mmc (194)", "unstrained_cell_to_which_the_indices_refer": {"a_ang": 3.198, "b_ang": 3.198, "c_ang": 5.047, "alpha": 90.0, "beta": 90.0, "gamma": 120.0}, "bulk_modulus_at_fixed_shape_and_sites_GPa": 110}, "structures_r2SCAN": {"about": "The atoms are those nearest the guest, in Å from it, with z along the fault's normal.", "cell_ang": [[9.596, -5.54, 0.0], [0.0, 11.08, 0.0], [-1.599, -0.923, 25.337]], "at_a_height_of_-1.28_ang": ["Pb 0.000 0.000 0.000", "Hf 0.002 -1.870 2.563", "Hf -1.619 0.936 2.563", "Hf 1.623 0.937 2.562", "Hf -1.594 -0.920 -2.617", "Hf 1.593 -0.920 -2.617", "Hf -0.001 1.839 -2.617", "Hf 1.617 2.784 -0.049", "Hf 3.220 0.008 -0.049", "Hf -1.603 -2.794 -0.051", "Hf -3.221 0.009 -0.051", "Hf 1.602 -2.797 -0.051", "Hf -1.621 2.786 -0.051", "Hf -3.242 -1.872 2.562", "Hf 3.246 -1.871 2.562", "Hf 0.002 3.746 2.562", "Hf 0.000 -3.737 -2.621", "Hf -3.236 1.869 -2.621", "Hf 3.238 1.869 -2.622", "Hf -0.001 0.000 -5.084", "Hf -1.598 -0.923 5.053", "Hf 1.598 -0.922 5.054", "Hf 0.000 1.845 5.054", "Hf -1.601 -4.591 2.520", "Hf -4.776 0.909 2.520", "Hf 1.604 -4.592 2.520", "Hf -3.174 3.685 2.520", "Hf 3.185 -3.686 -2.588", "Hf 4.785 -0.915 -2.588", "Hf -1.600 4.601 -2.588"], "at_the_reference": ["Pb 0.000 0.000 0.000", "Hf 1.605 -0.926 2.554", "Hf 0.001 1.853 2.554", "Hf -1.604 -0.926 2.555", "Hf -1.602 -0.925 -2.556", "Hf 1.603 -0.924 -2.557", "Hf 0.001 1.851 -2.557", "Hf 1.628 2.751 -0.005", "Hf 3.196 0.034 -0.005", "Hf -1.569 -2.786 -0.005", "Hf -3.197 0.034 -0.005", "Hf 1.569 -2.787 -0.006", "Hf -1.629 2.752 -0.006", "Hf 0.001 -3.733 2.546", "Hf 0.001 -3.733 -2.548", "Hf -3.233 1.867 2.546", "Hf -3.232 1.867 -2.548", "Hf 3.235 1.868 2.546", "Hf 3.234 1.867 -2.548", "Hf 0.000 0.000 5.012", "Hf -0.001 0.000 -5.023", "Hf -4.777 -0.904 2.527", "Hf -3.172 -3.685 2.527", "Hf 3.174 -3.685 2.527", "Hf -1.605 4.591 2.527", "Hf 3.173 -3.685 -2.530", "Hf 4.778 -0.904 -2.530", "Hf -1.605 4.590 -2.530", "Hf 1.606 4.590 -2.530", "Hf -0.001 5.504 -0.007"]}, "run_times": ["r²SCAN relaxation of the perfect crystal, in the DFT code (2 atoms): 20 s on 8 vCPUs (AMD EPYC).", "r²SCAN relaxation of a fault, with single points of it and of the perfect crystal, in the DFT code (10 atoms): 717 s on 16 vCPUs (Intel Xeon).", "a search of a guest's sites and forms on the learned potential PET-MAD (120 atoms): 32 s on 16 vCPUs (AMD EPYC).", "r²SCAN runs of the wide cell without a guest, in the DFT code, 2 runs (120 atoms): 348 to 1,050 s each on 16 vCPUs (Intel Xeon).", "r²SCAN relaxation and single point of a guest at one site, in the DFT code, 4 runs (120 atoms): 2,060 to 6,689 s each on 16 vCPUs (AMD EPYC, Intel Xeon, Intel Xeon 6975P-C).", "PBEsol search for the perfect crystal's volume, in the DFT code (2 atoms): 12 s on 8 vCPUs (Intel Xeon).", "PBEsol single points on r²SCAN's structures, in the DFT code, 3 runs (120 atoms): 1,100 to 1,541 s each on 16 vCPUs (AMD EPYC 9755, Intel Xeon 6975P-C).", "RPBE search for the perfect crystal's volume, in the DFT code (2 atoms): 15 s on 8 vCPUs (Intel Xeon).", "RPBE single points on r²SCAN's structures, in the DFT code, 3 runs (120 atoms): 1,137 to 1,513 s each on 16 vCPUs (AMD EPYC 9755, Intel Xeon, Intel Xeon 6975P-C)."]}